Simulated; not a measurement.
{"formula": "Sc5MgGa3", "space_group": "P6_3/mcm", "property": "altermagnetism and spin splitting", "method": {"name": "r²SCAN", "program": "dft", "known_error": "Its classing of a given order agreed with a second analysis for all 137 antiferromagnets in our tests, so it is as sure as the calculated order and structure."}, "caution": "The crystal's structure or ground state is in some doubt; see the notes after the results.", "structure": {"cell": {"a": 8.32, "c": 6.015}, "sites": [["Sc", "4d", "1/3", "2/3", 0], ["Sc", "6g", 0.3177, 0, 0.25], ["Mg", "2b", 0, 0, 0], ["Ga", "6g", 0.6516, 0, 0.25]], "relaxed_in": "r²SCAN", "starting_structure": "a calculated one from the Open Quantum Materials Database"}, "values": {"is_altermagnet": false, "largest_spin_moment_within_a_sphere_μB": 0.35}, "ground_state": {"method": "r²SCAN", "program": "dft", "energy_above_hull_meV_per_atom": 7, "magnetic_order": "antiferromagnetic", "kind_of_order_is_decided_in_this_method": false}, "notes_on_the_results": {"notes": ["In the calculated order, spins are parallel out to 3.01 Å, and opposed in 1/3 of the Sc1–Sc1 pairs at 4.80 Å and in 1/3 at 5.67 Å. That leaves out the Sc atoms with smaller moments. An element's sites are numbered as they come in the structure. The real crystal's pattern can be another.", "It isn't an altermagnet, since a translation takes one spin's atoms to the other's, which makes the two spins' bands the same at every k-point. None of the orders that were searched is one.", "The remaining notes are on the crystal's structure and ground state.", "The magnetic order is undecided, since the lowest states are too close to rank with confidence. DFT often gives a metal weak moments that the real one lacks, so this one's may not be real.", "In its magnetic order, a distortion strains the crystal by up to 0.3% and shifts atoms by up to 0.02 Å, which is averaged out in the structure that is given."]}}